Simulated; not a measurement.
{"formula": "HfTa3C2", "space_group": "P-3m1", "property": "orbital make-up of the electronic states", "method": {"name": "r²SCAN, with Löwdin's projections of the states", "program": "our DFT code", "known_error": "In our tests on 61 crystals, our DFT code and VASP agreed within 0.05 eV on a centre and 1 point on a share nine times in ten, but another choice of orbitals often changes a share by 10 to 60% of itself, and typically moves a centre by 0.1 eV, or by 0.3 for an early metal's d and 0.7 for a metal's p."}, "notes": ["Our DFT code projects the states on free atoms' orbitals, made orthogonal by Löwdin's method, and our own script averages over energy, so counts and shares are approximate.", "A shell's centre is the mean energy of the middle 80% of its filled states, over all its element's atoms, and its marks are the means around their 10% and 90% points. Its count includes its share of the bonds, so a formally empty shell has one too.", "Energies are from the Fermi level, and states are counted down to −17 eV. A shell may have gaps between its marks, so its centre is a mean and needn't be a level. Weight in a distant band can pull a mark far out, and the centre too.", "Densities of states are of both spins, and are converged to about 5%, except beside narrow peaks and in dips. Those at the Fermi level are averaged over about 0.1 eV, so beside a steep edge they take in its tail.", "The rest of the states lies in shells that aren't named, such as most elements' outer s, or in no orbital, as between the atoms. Most metals' empty p shells aren't projected on, so their neighbours' counts and shares take in part of that weight.", "These states are calculated without spin–orbit coupling, which would split Hf 5d and Ta 5d."], "structure": {"cell": {"a": 6.292, "c": 5.026}, "sites": [["Hf", "2d", "1/3", "2/3", 0.2719], ["Ta", "6i", 0.1663, 0.8337, 0.7558], ["C", "1a", 0, 0, 0], ["C", "3e", 0.5, 0, 0]], "relaxed_in": "r²SCAN", "starting_structure": "a calculated one from the Alexandria database"}, "values": {"filled_shells": {"Hf 5d": {"electrons_per_atom": 3.0, "centre_eV": -2.45, "lower_mark_eV": null, "upper_mark_eV": -0.4}, "Ta 5d": {"electrons_per_atom": 3.8, "centre_eV": -2.61, "lower_mark_eV": -7.3, "upper_mark_eV": -0.4}, "C 2p": {"electrons_per_atom": 3.3, "centre_eV": -4.24, "lower_mark_eV": -6.0, "upper_mark_eV": -2.0}}, "states_at_the_fermi_level_per_eV_per_atom": 0.38, "mean_states_per_eV_per_atom_in_ranges_from_the_fermi_level": {"−1.5 to 0 eV": 0.72, "−0.3 to 0 eV": 0.73, "0 to 0.3 eV": 0.26, "0 to 1.5 eV": 0.28}, "shares_at_the_fermi_level_percent": {"Ta 5d": 59, "Hf 5d": 19, "C 2p": 9, "the rest": 13}, "states_at_the_fermi_level_per_eV_per_atom_of_its_element": {"Hf 5d": 0.42, "Ta 5d": 0.45, "C 2p": 0.1}}, "ground_state": {"method": "r²SCAN", "program": "our DFT code", "energy_above_hull_meV_per_atom": 35, "magnetic_order": "none"}, "notes_on_the_results": {"notes": ["Part of Hf 5d lies far down, among the s bands, which pull its lower mark down to −7.8 eV, so that isn't given as a value.", "Within 1.5 eV of the Fermi level the density of states, per eV and atom and averaged over about 0.1 eV, is highest (1.05) at −1.45 eV. It stays above half of that from −2.33 to −0.88 eV, which reaches beyond those 1.5 eV. Within 1.5 eV of the Fermi level it is lowest (0.20) at +0.45 eV."]}, "run_times": {"this_property": ["Our DFT code, r²SCAN single point with density of states (12 atoms, 7×7×7 k-mesh, 1,872-point k-mesh for the density of states): 17 s on 16 vCPUs (AMD EPYC)."]}}